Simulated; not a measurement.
{"reaction": "Ga(C5Me5) → Ga + C5Me5", "what": "Loss of C5Me5 from (pentamethylcyclopentadienyl)gallium as a radical, in the gas", "ligands": {"C5Me5": "pentamethylcyclopentadienyl"}, "about": "Each species is calculated as one uncharged molecule in vacuum, in its lowest form found, whatever its form in a real solid, liquid or vapour. Molecules are chosen to fill series, and some have never been made.", "series": ["Loss of C5Me5 from M(C5Me5) as a radical, in the gas", "Loss of X from GaX as a radical, in the gas"], "method": {"program": "The DFT code, in Gaussian basis sets, with all electrons and scalar relativity (X2C).", "structures": "Shapes, conformers and spins were searched with the learned potential OrbMol-v2. The lowest few of each spin were then relaxed in PBE0-D3(BJ), which also gave the harmonic vibrations. That used x2c-TZVPPall on C and H, and the energies' basis on other atoms.", "energies": "Single points on those structures, each with a search for lower electronic states, in x2c-TZVPPall (quadruple zeta from K on) with added diffuse functions, and with no counterpoise correction. Open shells are unrestricted, and so is a singlet where that lowers it. Each species has the spin that is lowest in ωB97M-V, which is the main method. ωB97M(2) is a double hybrid.", "CCSD(T)": "On restricted Hartree–Fock orbitals, in x2c-TZVPPall, plus MP2's change on going to x2c-QZVPPall with added diffuse functions. Hf to Hg instead have cc-pwCVTZ-PP and cc-pwCVQZ-PP, with core potentials. The valence is correlated, with any shells just under it, and the rest is frozen. It isn't extrapolated to a complete basis.", "thermal_terms": "An ideal gas at 1 bar, of rigid rotors with PBE0-D3(BJ)'s unscaled harmonic vibrations. The entropy of modes under about 100 cm⁻¹ is damped by Grimme's formula. Only one conformer counts, so entropies and free energies of floppy molecules are rough. All the methods share these terms, and the spin–orbit shift.", "charges_and_bond_orders": "Intrinsic charges and spin populations come from the DFT code's own form of intrinsic atomic orbitals, and bond orders are Wiberg–Mayer indices in similar orbitals.", "spin_orbit_coupling": "Only degenerate radicals' first-order lowering is counted, from their PBE0 orbitals, or for a free atom from the DFT code's built-in PBE atom."}, "check_against_measurements": "This reaction counts as unchecked, as the check had too few cases like it. On 36 measured main-group bond enthalpies (nearly all to H, halogens or alkyls, and none of them to Ga or In), ωB97M-V is off by a mean of 10 kJ/mol (3.1%), and passes the marks that were set beforehand.", "check_of_the_search": "Of 139 random reactions that were searched again, with 2.5 times the effort and other random starts, 0 of 263 species and 2 of 32 saddles came out over 4 kJ/mol lower. The largest fall in a barrier was 41 kJ/mol (13%). The reaction enthalpies moved by a mean of 0.1 kJ/mol (0.04%). That leaves out 1 whose repeat hadn't ended.", "products_less_reactants": {"enthalpy_at_298_K_kJ_per_mol": {"ωB97M-V": 321.9, "PBE0-D3(BJ)": 316.7, "r²SCAN-D4": 314.8, "ωB97M(2)": 339.6, "CCSD(T)": 333.6}, "agreement": "The 5 values agree on its sign. They span 25 kJ/mol, or 8% of ωB97M-V's.", "its_parts_kJ_per_mol": {"ωB97M-V electronic energy": 336.4, "spin–orbit shift": -7.1, "PBE0-D3(BJ) zero-point energy": -10.8, "heating to 298 K": 3.5}, "PBE0-D3(BJ)_entropy_at_298_K_J_per_mol_K": 140, "ωB97M-V_Gibbs_energy_at_1_bar_kJ_per_mol": {"298 K": 280, "500 K": 252, "700 K": 223}, "D3(BJ)_dispersion's_part_of_PBE0's_value_kJ_per_mol": 9.1}, "the_broken_bond_in_PBE0-D3(BJ)": {"ligand": "C5Me5", "binds": "by 5 of its 5 possible donor atoms", "distances_Å": {"Ga–C": [2.383, 2.384, 2.384, 2.384, 2.384]}, "sum_of_those_bonds'_orders": 1.29, "ligand's_intrinsic_charge_e": -0.23, "ligand's_Bader_charge_e": -0.46, "electronic_energy_to_part_the_unrelaxed_fragments_kJ_per_mol": 354, "their_relaxation_afterwards_kJ_per_mol": {"the rest": 0, "the ligand": -24}}, "ceilings_on_the_rate": {"method": "A rough ceiling, as no path was searched: the equilibrium constant, times the rate at which the two products would rejoin if every collision of hard spheres 5 Å across did so, and at most kT/h. A barrier to rejoining, a change of spin or the need to line up makes the real rate lower, perhaps by powers of ten. It's the forward rate alone, in the high-pressure limit, so a small molecule at a reactor's pressure can be far slower, and a surface far faster. The rates aren't checked against measurements, and an error of 10 kJ/mol changes one 8-fold at 300 °C. The methods share their entropies, whose error can be tenfold too, and isn't in the spread.", "200 °C": {"log10_of_the_rate_per_s": {"ωB97M-V": -18.4, "PBE0-D3(BJ)": -17.9, "r²SCAN-D4": -17.7, "ωB97M(2)": -20.4, "CCSD(T)": -19.7}, "spread_across_methods_in_powers_of_ten": 2.7, "in_ωB97M-V": {"set_by": "the products' parting", "ΔH_kJ_per_mol": 323, "log10_of_the_prefactor_of_exp(−ΔH/RT)_per_s": 17.2}}, "300 °C": {"log10_of_the_rate_per_s": {"ωB97M-V": -12.3, "PBE0-D3(BJ)": -11.8, "r²SCAN-D4": -11.6, "ωB97M(2)": -13.9, "CCSD(T)": -13.3}, "spread_across_methods_in_powers_of_ten": 2.3, "in_ωB97M-V": {"set_by": "the products' parting", "ΔH_kJ_per_mol": 324, "log10_of_the_prefactor_of_exp(−ΔH/RT)_per_s": 17.3}}, "400 °C": {"log10_of_the_rate_per_s": {"ωB97M-V": -7.9, "PBE0-D3(BJ)": -7.5, "r²SCAN-D4": -7.4, "ωB97M(2)": -9.3, "CCSD(T)": -8.8}, "spread_across_methods_in_powers_of_ten": 1.9, "in_ωB97M-V": {"set_by": "the products' parting", "ΔH_kJ_per_mol": 325, "log10_of_the_prefactor_of_exp(−ΔH/RT)_per_s": 17.3}}}, "species": [{"species": "Ga(C5Me5)", "name": "(pentamethylcyclopentadienyl)gallium", "formula": "C10H15Ga", "spin": "singlet", "spins_tried": ["singlet", "triplet"], "starts_relaxed": {"by the learned potential": 30, "by DFT, until clearly higher": 2}, "in_PBE0-D3(BJ)": {"bonds_to_the_centre": [{"ligand": "C5Me5", "count": 1, "binds": "by 5 of its 5 possible donor atoms", "distances_Å": {"Ga–C": [2.383, 2.384, 2.384, 2.384, 2.384]}, "sum_of_those_bonds'_orders": 1.29, "ligand's_intrinsic_charge_e": -0.23}], "centre's_charge_e": {"intrinsic": 0.23, "Bader": 0.46}, "dipole_moment_D": 0.83, "highest_filled_level_eV": -6.04, "orbital_gap_eV": 5.79, "zero_point_energy_kJ_per_mol": 581.3, "entropy_at_298_K_J_per_mol_K": 468, "strongest_harmonic_infrared_bands_[cm⁻¹,km/mol]": [[334, 87], [1544, 32], [3037, 219], [3100, 48], [3129, 78]], "atoms_Å": "Ga 0.000 0.000 0.000; C 0.710 3.227 0.926; C -0.205 2.073 1.158; C -1.436 1.838 0.490; C -2.039 2.703 -0.565; C -2.028 0.677 1.055; C -3.359 0.110 0.696; C -1.162 0.195 2.072; C -1.427 -0.967 2.969; C -0.036 1.058 2.136; C 1.088 0.959 3.110; H 1.746 2.973 1.152; H 0.674 3.571 -0.109; H 0.440 4.078 1.559; H -2.664 3.486 -0.124; H -1.276 3.199 -1.166; H -2.672 2.130 -1.244; H -4.154 0.558 1.300; H -3.607 0.291 -0.351; H -3.397 -0.968 0.862; H -0.502 -1.439 3.302; H -1.973 -0.656 3.865; H -2.028 -1.731 2.474; H 1.282 -0.074 3.402; H 0.867 1.518 4.026; H 2.014 1.365 2.701"}}, {"species": "Ga", "name": "gallium atom", "formula": "Ga", "spin": "doublet", "⟨S²⟩_in_ωB97M-V": 0.753, "spins_tried": ["doublet", "quartet"], "in_PBE0-D3(BJ)": {"centre's_intrinsic_spin_population": 1.0, "dipole_moment_D": 0.0, "highest_filled_level_eV": -3.76, "orbital_gap_eV": 1.87, "zero_point_energy_kJ_per_mol": 0.0, "entropy_at_298_K_J_per_mol_K": 169, "atoms_Å": "Ga 0.000 0.000 0.000"}}, {"species": "C5Me5", "name": "pentamethylcyclopentadienyl radical", "formula": "C10H15", "smiles": "C[C]1C(C)=C(C)C(C)=C1C", "spin": "doublet", "⟨S²⟩_in_ωB97M-V": 0.767}], "run_times": ["search over shapes, conformers and spins, with the learned potential OrbMol-v2, 2 runs (25 to 26 atoms): 55 to 76 s each on 4 vCPUs (AMD EPYC).", "PBE0-D3(BJ) relaxations and vibrations, in the DFT code (26 atoms): 454 s on 16 vCPUs (AMD EPYC).", "single points in four functionals, with PBE0's charges and bond orders, in the DFT code (26 atoms): 141 s on 16 vCPUs (AMD EPYC).", "PBE0-D3(BJ) relaxations and vibrations, in the DFT code (1 atoms): 8 s on 4 vCPUs (AMD EPYC).", "single points in four functionals, with PBE0's charges and bond orders, in the DFT code (1 atoms): 12 s on 4 vCPUs (AMD EPYC).", "PBE0-D3(BJ) relaxations and vibrations, in the DFT code (25 atoms): 180 s on 8 vCPUs (AMD EPYC).", "single points in four functionals, with PBE0's charges and bond orders, in the DFT code (25 atoms): 133 s on 8 vCPUs (AMD EPYC).", "CCSD(T) in a triple-zeta basis, and MP2 in a quadruple-zeta one, in the DFT code, 2 runs (25 to 26 atoms): 31 to 71 s each on one H200.", "CCSD(T) in a triple-zeta basis, and MP2 in a quadruple-zeta one, in the DFT code (1 atoms): 7 s on 4 vCPUs (AMD EPYC).", "PBE0-D3(BJ) single points of the two unrelaxed fragments, in the DFT code (25 atoms): 32 s on 8 vCPUs (AMD EPYC)."]}